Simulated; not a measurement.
{"formula": "AlF3", "space_group": "R-3c", "property": "a dopant's or impurity's charge states, levels and formation energy", "of": {"defect": "Cr on Al's site"}, "series": ["Guests on Al's site in AlF3 (R-3c)", "Cr on Al's site in different crystals"], "results": {"r²SCAN": {"method": {"name": "r²SCAN supercell at one k-point, searched from several starting structures in PBEsol, corrected for its size, and set against HSE06's band edges", "program": "VASP 6.6.1 for the supercells and the alignment of the band edges, and our DFT code for the host's permittivities, gap in HSE06 and competing phases, with our own scripts for the search, the relaxations and the size correction", "known_error": "As it's run here, against 45 measured levels of 3d metals on a site (19 in Si or Ge), this method was 0.21 eV off on average, or 17% of the gap (101% at worst), and mostly too high, where guessing mid-gap is 24% off. Any that it didn't find in the gap (8) count as at its edge. That missed our pass mark, since it often mistook the change from one guest to another. As it's run here, 30 levels of 3d metals were 0.19 eV from measured ones on average, or 22% of their mean depth, and mostly too high. Any that it didn't find in the gap (1) count as at its edge. The tests of the method as it's run here weren't blind: the calculation, and our rules for which values count, were refined after results on those cases had been seen, though nothing was fitted to them. With earlier builds and no larger supercell, a blind test passed our mark on 28 levels of Ti to Cu, nearly all in tetrahedral semiconductors, whose depths were 0.18 eV from measured ones on average (21% of the mean depth), though both in gaps of over 3.5 eV were 0.8 eV too high. Formation energies were checked only for 8 interstitial 3d metals in Si, and were 0.43 eV (16%) from measured ones on average, and mostly too low.", "formation_energies": "They are VASP's, all lowered by 0.10 eV, which is our DFT code's difference from it on single points at a charge of 0, each with its own elements. That is because VASP's PAW files here are lighter. At a charge of +2 the shifted energy still lies about 0.10 eV above our DFT code's."}, "values": {"host_band_gap_in_HSE06_eV": 10.52, "stable_charges": [2, 1, 0, -1], "further_charges_may_be_stable": true, "transition_levels": [{"charges": "+2/+1", "above_valence_band_eV": 0.56, "below_conduction_band_eV": 9.96}, {"charges": "+1/0", "above_valence_band_eV": 2.64, "below_conduction_band_eV": 7.87}, {"charges": "0/-1", "above_valence_band_eV": 8.38, "below_conduction_band_eV": 2.13}], "formation_energy_with_fermi_level_at_valence_band_top_eV": {"+3": -2.34, "+2": -3.04, "+1": -2.48, "0": 0.16, "-1": 8.54}, "formation_energy_with_fermi_level_in_mid_gap_eV": 0.16, "growth_for_these_energies": {"favours_the_defect": "most", "chemical_potentials_from_elements_at_0_K_eV": {"Cr": 0.0, "Al": -3.01}, "in_equilibrium_with": ["solid CrF₃ from the Materials Project"]}, "unpaired_electrons": {"+2": 1, "+1": 2, "0": 3, "-1": 4}, "capture_of_a_carrier": {"charge_before": 1, "captures": "electron", "zero_phonon_line_eV": 7.87, "relaxation_energy_eV": 1.44, "mean_phonon_energy_meV": 85, "huang_rhys_factor": 17.0, "classical_barrier_to_nonradiative_capture_eV": 7.19, "emission_peak_if_radiative_eV": 6.43, "emission_width_at_300_K_eV": 0.85}}, "bader_charges": {"method": "Bader's partition of r²SCAN's density in our DFT code, on VASP's structures and spins, in units of e. They are usually much smaller than formal charges.", "by_the_cell's_charge": {"+2": {"guest": 2.5, "atom_that_it_replaces": 2.66, "nearest_neighbours": [{"element": "F", "count": 6, "mean_charge": -0.59, "in_the_perfect_crystal": -0.89}]}, "+1": {"guest": 2.37, "atom_that_it_replaces": 2.66, "nearest_neighbours": [{"element": "F", "count": 6, "mean_charge": -0.7, "in_the_perfect_crystal": -0.89}]}, "0": {"guest": 2.11, "atom_that_it_replaces": 2.66, "nearest_neighbours": [{"element": "F", "count": 6, "mean_charge": -0.8, "in_the_perfect_crystal": -0.89}]}, "−1": {"guest": 1.63, "atom_that_it_replaces": 2.66, "nearest_neighbours": [{"element": "F", "count": 6, "mean_charge": -0.86, "in_the_perfect_crystal": -0.89}]}}}, "second_code": {"method": "Our DFT code repeated the stable states in r²SCAN as single points on VASP's structures and spins, with its own PAW files and its own energies of the elements. It then searched each for a lower electronic state, with the spin free and the atoms held. The structures, the band edges, any change in a larger supercell and any hydrogen-like estimate are taken from the first calculation, so those aren't checked.", "levels_above_valence_band": {"(+2/+1)": {"VASP_eV": 0.56, "dft_eV": 0.63, "difference_as_percent_of_the_gap": 0.7}, "(+1/0)": {"VASP_eV": 2.64, "dft_eV": 2.67, "difference_as_percent_of_the_gap": 0.3}, "(0/−1)": {"VASP_eV": 8.38, "dft_eV": 8.34, "difference_as_percent_of_the_gap": -0.4}}, "formation_energy_from_the_elements_in_mid_gap": {"VASP_eV": 3.26, "dft_eV": 3.17, "difference_as_percent": -2.9}, "search_by_charge": {"+2": "It found no state more than 0.05 eV lower.", "+1": "It found no state more than 0.05 eV lower.", "0": "It found no state more than 0.05 eV lower.", "−1": "It found no state more than 0.05 eV lower."}}}, "HSE06": {"method": {"name": "HSE06 supercell at one k-point, with the atoms relaxed from where r²SCAN left them after a search in PBEsol, and also from where the other hybrid did, and corrected for its size", "program": "Our DFT code, after the semilocal runs in VASP 6.6.1, with our own scripts for the search, the relaxations and the size correction", "known_error": "As it's run here, against 45 measured levels of 3d metals on a site (19 in Si or Ge), this method was 0.18 eV off on average, or 16% of the gap (101% at worst), where guessing mid-gap is 24% off. Any that it didn't find in the gap (7) count as at its edge. That missed our pass mark, since it often mistook the change from one guest to another. As it's run here, 30 levels of 3d metals were 0.18 eV from measured ones on average, or 21% of their mean depth. Any that it didn't find in the gap (5) count as at its edge. The tests of the method as it's run here weren't blind: the calculation, and our rules for which values count, were refined after results on those cases had been seen, though nothing was fitted to them."}, "values": {"host_band_gap_eV": 10.54, "stable_charges": [1, 0, -1], "transition_levels": [{"charges": "+1/0", "above_valence_band_eV": 2.17, "below_conduction_band_eV": 8.37}, {"charges": "0/-1", "above_valence_band_eV": 7.9, "below_conduction_band_eV": 2.64}], "capture_of_a_carrier": {"charge_before": -1, "captures": "hole", "zero_phonon_line_eV": 7.9, "relaxation_energy_eV": 2.05, "mean_phonon_energy_meV": 70, "huang_rhys_factor": 29.0, "classical_barrier_to_nonradiative_capture_eV": 4.19, "emission_peak_if_radiative_eV": 5.86, "emission_width_at_300_K_eV": 0.96}}}, "DD-RSH-CAM": {"method": {"name": "DD-RSH-CAM supercell at one k-point, with the atoms relaxed from where r²SCAN left them after a search in PBEsol, and corrected for its size", "program": "Our DFT code, after the semilocal runs in VASP 6.6.1, with our own scripts for the search, the relaxations and the size correction", "known_error": "As it's run here, against 42 measured levels of 3d metals on a site (19 in Si or Ge), this method was 0.23 eV off on average, or 19% of the gap (89% at worst), where guessing mid-gap is 24% off. Any that it didn't find in the gap (7) count as at its edge. That missed our pass mark, since it often mistook the change from one guest to another. It gave no value for 3 more. As it's run here, 27 levels of 3d metals were 0.44 eV from measured ones on average, or 51% of their mean depth. We count that as a miss. Any that it didn't find in the gap (7) count as at its edge. It gave no value for 3 more, which may be the harder ones. The tests of the method as it's run here weren't blind: the calculation, and our rules for which values count, were refined after results on those cases had been seen, though nothing was fitted to them."}, "values": {"host_band_gap_eV": 15.53, "stable_charges": null, "transition_levels": [{"charges": "+1/0", "above_valence_band_eV": 3.92, "below_conduction_band_eV": 11.6}, {"charges": "0/-1", "above_valence_band_eV": 11.07, "below_conduction_band_eV": 4.45}], "capture_of_a_carrier": {"charge_before": -1, "captures": "hole", "zero_phonon_line_eV": 11.07, "relaxation_energy_eV": 2.23, "mean_phonon_energy_meV": 76, "huang_rhys_factor": 29.3, "classical_barrier_to_nonradiative_capture_eV": 8.76, "emission_peak_if_radiative_eV": 8.84, "emission_width_at_300_K_eV": 1.02}}}}, "agreement": "The functionals r²SCAN and HSE06 agree that this defect can turn positive (a donor level) or negative (an acceptor level), but not on its charges: in r²SCAN it is stable at a charge of +2, +1, 0 and −1; in HSE06 at +1, 0 and −1. A level counts here however deep it is, and needn't dope the crystal. Further charges may be stable in r²SCAN. The defect has no settled list of charges in DD-RSH-CAM. Of the levels that can be compared, (0/−1) differs most: r²SCAN, HSE06 and DD-RSH-CAM put it 80%, 75% and 71% of the way up their gaps, and differ by 9% of the gap. These results aren't independent: the hybrids start from r²SCAN's structures and spins, or from each other's, and try no other charge, and r²SCAN takes HSE06's band edges. At a charge of +3 their spins differ, with a net moment of 0 μB in r²SCAN, 2 μB in HSE06 and 2 μB in DD-RSH-CAM.", "formation_energy_from_the_elements_in_mid_gap": {"about": "The guest comes from its element at 0 K, and any atom that it replaces returns to its own, so no compound limits their chemical potentials. The Fermi level is in the middle of HSE06's gap, and each method has its own lowest charge there. The elements have r²SCAN's structures and magnetic orders in each method, but for weak moments and moves worth under 0.05 eV, and any change that r²SCAN found in a larger supercell is added in each. Unless it's noted otherwise, the r²SCAN and rev-vdW-DF2 values are VASP's, shifted by our DFT code's difference from it on single points in r²SCAN. The HSE06 value comes from the same code and supercells as its levels, with no dispersion forces. The rev-vdW-DF2 value comes from single points in VASP on r²SCAN's structures and spins, at each charge within 0.5 eV of the lowest in r²SCAN. HSE06's and rev-vdW-DF2's formation energies haven't been checked against measurements. HSE06's value rests on elemental Cr, and a hybrid is poorly suited to a magnetic metal.", "r²SCAN": {"program": "VASP, shifted towards our DFT code", "charge": 0, "energy_eV": 3.17}, "HSE06": {"program": "our DFT code", "charge": 0, "energy_eV": 2.83, "by_charge_with_fermi_level_at_valence_band_top_eV": {"+1": 0.66, "0": 2.83, "−1": 10.73}}, "rev-vdW-DF2": {"program": "VASP, shifted towards our DFT code", "charge": 0, "energy_eV": 3.8}, "agreement": {"on_the_sign": "they agree", "spread_eV": 0.97, "spread_as_percent_of_the_mean_size": 30}}, "explaining_quantities": {"about": "These are for the first supercell, and the charges that came out stable, except those whose energy is only an estimate. Each functional relaxes from the last one's structure, and stops once it's predicted to gain under 8 meV more (16 in r²SCAN, after its first step), so distances may be a few hundredths of an Å off its own minimum, or still the last one's. One k-point can split bonds that should be equal, by as much as 6% for a soft centre in a narrow gap, and so a splitting of that size doesn't show a real distortion. A guest's move off its site may be false too. Orbitals are Kohn–Sham ones at the supercell's one k-point, which misses the band edges, and count from that functional's own valence-band top with no correction for the cell's charge, so they aren't transition levels. The nearest atoms needn't all be bonded.", "host_band_edges_on_r²SCAN's_structure_with_the_mean_potentials_aligned": {"r²SCAN": {"valence_band_top_eV": 0.0, "conduction_band_bottom_eV": 9.08}, "HSE06": {"valence_band_top_eV": -1.18, "conduction_band_bottom_eV": 9.34}}, "host_static_permittivity_in_r²SCAN_principal_values": [4.7, 4.7, 5.0], "r²SCAN": {"moments_and_shares": "within VASP's atomic spheres", "nearest_atoms_of_the_replaced_atom_Å": {"F": [1.8, 1.8, 1.8, 1.8, 1.8, 1.8]}, "by_charge": {"+2": {"nearest_atoms_Å": {"F": [1.76, 1.76, 1.77, 1.77, 1.79, 1.79]}, "guest_off_its_site_Å": 0.0, "largest_move_of_a_host_atom_Å": 0.13, "the_cell's_moment_μB": 1, "moment_on_the_guest_μB": 1.07, "highest_filled_orbital": {"eV": 0.06, "percent_on_the_guest": 0}, "lowest_empty_orbital": {"eV": 0.42, "percent_on_the_guest": 68}}, "+1": {"nearest_atoms_Å": {"F": [1.82, 1.82, 1.82, 1.82, 1.82, 1.82]}, "guest_off_its_site_Å": 0.0, "largest_move_of_a_host_atom_Å": 0.08, "the_cell's_moment_μB": 2, "moment_on_the_guest_μB": 1.83, "highest_filled_orbital": {"eV": 0.6, "percent_on_the_guest": 67}, "lowest_empty_orbital": {"eV": 1.51, "percent_on_the_guest": 77}}, "0": {"nearest_atoms_Å": {"F": [1.9, 1.9, 1.9, 1.9, 1.9, 1.9]}, "guest_off_its_site_Å": 0.0, "largest_move_of_a_host_atom_Å": 0.13, "the_cell's_moment_μB": 3, "moment_on_the_guest_μB": 2.66, "highest_filled_orbital": {"eV": 2.38, "percent_on_the_guest": 81}, "lowest_empty_orbital": {"eV": 6.19, "percent_on_the_guest": 82}}, "-1": {"nearest_atoms_Å": {"F": [1.97, 1.97, 1.99, 1.99, 2.13, 2.13]}, "guest_off_its_site_Å": 0.0, "largest_move_of_a_host_atom_Å": 0.39, "the_cell's_moment_μB": 4, "moment_on_the_guest_μB": 3.46, "highest_filled_orbital": {"eV": 7.5, "percent_on_the_guest": 88}, "lowest_empty_orbital": {"eV": 8.57, "percent_on_the_guest": 88}}}}, "HSE06": {"moments_and_shares": "Hirshfeld's and Voronoi's, in our DFT code", "nearest_atoms_of_the_replaced_atom_Å": {"F": [1.8, 1.8, 1.8, 1.8, 1.8, 1.8]}, "by_charge": {"+1": {"nearest_atoms_Å": {"F": [1.8, 1.8, 1.8, 1.8, 1.8, 1.81]}, "guest_off_its_site_Å": 0.0, "largest_move_of_a_host_atom_Å": 0.07, "the_cell's_moment_μB": 2, "moment_on_the_guest_μB": 1.82, "highest_filled_orbital": {"eV": 0.11, "percent_on_the_guest": 44}, "lowest_empty_orbital": {"eV": 3.5, "percent_on_the_guest": 76}}, "0": {"nearest_atoms_Å": {"F": [1.88, 1.88, 1.88, 1.88, 1.88, 1.88]}, "guest_off_its_site_Å": 0.0, "largest_move_of_a_host_atom_Å": 0.11, "the_cell's_moment_μB": 3, "moment_on_the_guest_μB": 2.73, "highest_filled_orbital": {"eV": 1.99, "percent_on_the_guest": 72}, "lowest_empty_orbital": {"eV": 8.33, "percent_on_the_guest": 76}}, "-1": {"nearest_atoms_Å": {"F": [1.97, 1.97, 1.98, 1.98, 2.11, 2.11]}, "guest_off_its_site_Å": 0.0, "largest_move_of_a_host_atom_Å": 0.37, "the_cell's_moment_μB": 4, "moment_on_the_guest_μB": 3.64, "highest_filled_orbital": {"eV": 7.07, "percent_on_the_guest": 82}, "lowest_empty_orbital": {"eV": 11.07, "percent_on_the_guest": 81}}}}, "DD-RSH-CAM": {"moments_and_shares": "Hirshfeld's and Voronoi's, in our DFT code", "nearest_atoms_of_the_replaced_atom_Å": {"F": [1.77, 1.77, 1.77, 1.77, 1.77, 1.77]}, "by_charge": {"+3": {"is_settled": false, "nearest_atoms_Å": {"F": [1.67, 1.67, 1.73, 1.73, 1.73, 1.74]}, "guest_off_its_site_Å": 0.01, "largest_move_of_a_host_atom_Å": 0.29, "the_cell's_moment_μB": 2, "moment_on_the_guest_μB": 0.98, "highest_filled_orbital": {"eV": 0.1, "percent_on_the_guest": 0}, "lowest_empty_orbital": {"eV": 6.68, "percent_on_the_guest": 74}}, "+1": {"is_settled": false, "nearest_atoms_Å": {"F": [1.78, 1.78, 1.78, 1.78, 1.78, 1.78]}, "guest_off_its_site_Å": 0.0, "largest_move_of_a_host_atom_Å": 0.07, "the_cell's_moment_μB": 2, "moment_on_the_guest_μB": 1.85, "highest_filled_orbital": {"eV": -0.04, "percent_on_the_guest": 0}, "lowest_empty_orbital": {"eV": 8.61, "percent_on_the_guest": 80}}, "0": {"is_settled": false, "nearest_atoms_Å": {"F": [1.86, 1.86, 1.86, 1.86, 1.86, 1.86]}, "guest_off_its_site_Å": 0.0, "largest_move_of_a_host_atom_Å": 0.12, "the_cell's_moment_μB": 3, "moment_on_the_guest_μB": 2.77, "highest_filled_orbital": {"eV": 0.7, "percent_on_the_guest": 54}, "lowest_empty_orbital": {"eV": 14.72, "percent_on_the_guest": 78}}, "-1": {"is_settled": false, "nearest_atoms_Å": {"F": [1.96, 1.96, 1.97, 1.97, 2.08, 2.08]}, "guest_off_its_site_Å": 0.0, "largest_move_of_a_host_atom_Å": 0.39, "the_cell's_moment_μB": 4, "moment_on_the_guest_μB": 3.68, "highest_filled_orbital": {"eV": 6.83, "percent_on_the_guest": 80}, "lowest_empty_orbital": {"eV": 16.35, "percent_on_the_guest": 1}}}}}, "structure": {"host": {"relaxed_in": "r²SCAN", "relaxed_by": "our DFT code", "cell": {"a": 4.884, "c": 12.484}, "sites": [["Al", "6b", 0, 0, 0], ["F", "18e", 0.4135, 0, 0.25]], "starting_structure": "a measured one from the Crystallography Open Database"}, "defect_in_r²SCAN": {"supercell_vectors_Å": [[-4.884, -8.459, 0.0], [-9.768, 0.0, 0.0], [-4.884, -2.82, -8.323]], "the_16_nearest_atoms_from_the_guest_by_charge_Å": {"+2": [["F", -0.5, -1.35, -1.02], ["F", 0.5, 1.35, 1.02], ["F", 0.92, -1.1, 1.04], ["F", -0.92, 1.1, -1.04], ["F", 1.45, 0.23, -1.02], ["F", -1.45, -0.23, 1.02], ["F", 1.38, -3.11, -0.99], ["F", -1.38, 3.12, 0.99], ["F", 2.01, 2.76, -0.99], ["F", -2.02, -2.76, 0.99], ["F", 3.4, -0.36, 1.0], ["F", -3.4, 0.37, -1.0], ["Al", 2.5, 1.48, -2.14], ["Al", -2.5, -1.48, 2.14], ["Al", 2.54, -1.43, 2.15], ["Al", 0.03, -2.92, -2.15]], "+1": [["F", 1.46, 0.26, -1.05], ["F", 0.96, -1.13, 1.05], ["F", -0.97, 1.13, -1.05], ["F", -1.46, -0.26, 1.06], ["F", -0.51, -1.4, -1.05], ["F", 0.5, 1.4, 1.06], ["Al", -0.01, 2.87, 2.12], ["Al", 2.49, -1.42, 2.12], ["Al", 2.48, 1.45, -2.12], ["Al", 0.01, -2.87, -2.12], ["Al", -2.5, 1.42, -2.12], ["Al", -2.48, -1.45, 2.12], ["F", 2.01, 2.78, -1.01], ["F", 1.4, -3.14, -1.01], ["F", -2.02, -2.78, 1.01], ["F", -1.4, 3.14, 1.01]], "0": [["F", -1.01, 1.18, -1.09], ["F", -0.52, -1.46, -1.09], ["F", 0.52, 1.46, 1.09], ["F", 1.01, -1.18, 1.09], ["F", 1.53, 0.28, -1.09], ["F", -1.53, -0.28, 1.09], ["Al", 0.0, -2.85, -2.1], ["Al", -2.46, -1.42, 2.1], ["Al", 2.47, 1.42, -2.1], ["Al", 0.0, 2.84, 2.1], ["Al", -2.46, 1.43, -2.1], ["Al", 2.46, -1.42, 2.1], ["F", 1.42, -3.15, -1.02], ["F", -1.42, 3.15, 1.02], ["F", 2.02, 2.8, -1.02], ["F", -2.02, -2.8, 1.02]], "-1": [["F", 1.61, 0.24, -1.12], ["F", -1.61, -0.24, 1.12], ["F", -0.6, -1.51, -1.14], ["F", 0.6, 1.51, 1.14], ["F", -1.03, 1.43, -1.19], ["F", 1.03, -1.43, 1.19], ["Al", -2.45, -1.4, 2.09], ["Al", 2.45, 1.4, -2.09], ["Al", -0.01, -2.84, -2.09], ["Al", 0.01, 2.84, 2.09], ["Al", -2.46, 1.47, -2.11], ["Al", 2.46, -1.47, 2.11], ["F", 1.42, -3.12, -1.01], ["F", -1.42, 3.12, 1.01], ["F", 2.01, 2.8, -1.02], ["F", -2.01, -2.8, 1.02]]}}}, "notes": {"on all the methods": ["Charges from +3 to −3 were calculated, in a supercell of 64 atoms whose images lie 9.8 Å apart. There, at one mean-value k-point, away from Γ, VASP relaxed 81 defect structures with PBEsol, and then, with r²SCAN, the best at each charge that the defect held. A relaxation stops, often at its first step in the second functional, once it is predicted to gain under 4 meV more in the first or 8 meV in the second (16 after its first step), and that gain is counted. One that runs out of steps may have up to 50 meV left. The size correction (after Kumagai and Oba) uses a static permittivity of 4.7 to 5.0 by axis. Of the structures in PBEsol, 32 began from random distortions, at charges of +2, +1, 0 and −1, and one of these came to no usable end. Where PBEsol left other forms near the best there, the lowest few were relaxed in r²SCAN too. That stage found no clearly lower state that is counted.", "With r²SCAN, VASP also ran the states that are stable or nearly so in a larger supercell, of 152 atoms whose images lie 12.5 Å apart, but not every run there finished and came to rest. So they all keep the first cell's energies.", "Only the nearest neighbours are listed, so longer bonds may be left out.", "Every value leaves out spin–orbit coupling, which in r²SCAN hardly changes the host's gap.", "The host was relaxed with its symmetry kept. On a coarser k-mesh that both codes took, VASP's gap with the supercell's PAW files differs from our DFT code's in HSE06 by −0.041 eV (−0.4%), and in DD-RSH-CAM by −0.172 eV (−1.1%). The conduction-band bottom is set by our DFT code's gap, so depths below it from VASP's cells would change by as much against VASP's own.", "DD-RSH-CAM's share of exact exchange comes from the electronic permittivity in r²SCAN, and wasn't made self-consistent. Fitted to the screening in the random-phase approximation on r²SCAN's bands, its inverse range is 1.55 Å⁻¹.", "The search can still miss a lower structure. In 91 settled defects of a random sample, twelve further random starting structures at each charge that they held lowered the least energy at some Fermi level by over 0.1 eV in 11, in r²SCAN's first supercell. The median of those falls was 0.4 eV (17% of the gap), and the largest 1.9 eV. Counting unstable charges too, 27 of 424 states fell by over 0.1 eV. This record's values include no such further random structures.", "To scale any error here, 0.1 eV is 0.95% of this crystal's gap in HSE06. The tests and other runs of ours that the methods' notes cite mostly used earlier builds of the programs."], "on r²SCAN": ["Aligned by the mean electrostatic potential, HSE06's valence-band top lies 1.18 eV below r²SCAN's, and its conduction-band bottom 0.26 eV above r²SCAN's, whose gap is 9.08 eV with the supercell's settings. Unless it is said below, a deep level stays put while those edges move, so its depth changes by that edge's shift.", "At a charge of +2, with one unpaired electron and 88% of the atoms' spin on one Cr, it has 6 F at 1.76 to 1.79 Å, where Al had 6 F at 1.80 Å. At a charge of +1, with two unpaired electrons and 97% of the atoms' spin on one Cr, it has 6 F at 1.82 Å, where Al had 6 F at 1.80 Å. At a charge of 0, with three unpaired electrons and 97% of the atoms' spin on one Cr, it has 6 F at 1.90 Å, where Al had 6 F at 1.80 Å. At a charge of −1, with four unpaired electrons and 97% of the atoms' spin on one Cr, it has 6 F at 1.97 to 2.13 Å, where Al had 6 F at 1.80 Å.", "At a charge of +1 the defect can capture an electron from the conduction-band bottom, which frees 7.87 eV. The atoms then move, by 1.1 amu^½ Å in mass-weighted distance, and give 1.44 eV to phonons, so the emission peaks at 6.43 eV. Of that relaxation, 0.67 eV is the correction for the cell's size, mostly for the ions' polarisation beyond it. The motion and its forces are only those within the cell. By the forces that set off that motion, the phonons' mean energy is 85 meV, and so the Huang–Rhys factor is 17. That makes the band 0.82 eV wide at half its height in the cold, and 0.85 eV at 300 K. The two states' parabolas cross 7.2 eV up, which is the classical barrier to capture without light. Any error in HSE06's gap passes into these energies. Stiff modes rule the phonons' mean energy, so the Huang–Rhys factor is a lower bound. This isn't the light of a transition within Cr's own d or f shells, which wasn't calculated. In our tests of an earlier version of this method in GaN, emission peaks were 0.15 to 0.9 eV too low, or 4 to 26% of its gap.", "At a charge of +1, −1 and −3 at least one starting structure didn't settle, or moved atoms too far out for this cell, and is left out. Where Cr has a partly filled d or f shell, its levels are less sure, since r²SCAN misplaces such a shell. At a charge of +3 a state with two unpaired electrons lay lowest in PBEsol, but had some of its charge in a band. So the one that was kept, with no unpaired electrons, may be an excited state, and that charge more stable than it seems.", "With the Fermi level at the valence-band top, the formation energy is 20.27 eV at a charge of −2. By these runs that charge is never stable, and in a larger cell the defect may not keep it.", "No formation energy is given at a charge of −3, where the spin that lay lowest in PBEsol had some of its charge in a band, so that the one that was kept may be an excited state.", "F₂ is taken as no richer than at 1000 K and 1 bar, and all else is at 0 K. With the Fermi level less than 2.48 eV above the valence-band top, or less than 1.98 eV below the conduction-band bottom, its energy is below zero, so it would form until it had pushed the Fermi level back.", "At a charge of +3, where it isn't stable, the last carriers may be the band's own, which only so small a cell holds near the defect. The size correction reaches 3.6 eV, so the energy at a charge of +3 and +2 is less sure. The level (+2/+1) lies inside r²SCAN's own valence band, and would leave the gap if it moved with that edge to HSE06's. By this method, the last hole at a charge of +2 is bound hardly more deeply, if at all, than one that traps itself in the perfect crystal, which gains 1.62 eV with its self-interaction avoided. So it may belong or pass to the host, and that charge may not be stable. HSE06 often makes so wide a gap too narrow, by a few tenths of an eV or, in the widest, by over 2 eV, so levels may lie further from one edge or both than is given, and one just inside the true gap may be missed. The edges' error also passes into the formation energies of charged states, and of those with a shallow or localised carrier.", "The chemical potentials rest on energies at 0 K in r²SCAN, by our DFT code, of the elements, the host and any competing phases, each relaxed within its symmetry and searched for lower magnetic states in small cells. Those phases were picked from lists of known and predicted crystals by earlier calculations and learned potentials' estimates, so one may have been missed. Unmeasured cells that seem to be only the host with a little of the guest weren't counted.", "The formation energy depends only on the difference between the two chemical potentials, and other pairs may give the same."], "on HSE06": ["Our DFT code then relaxed the perfect cell and ten of the defect's structures in HSE06, on the same lattice. The perfect cell's atoms moved by up to 0.01 Å, which gained 0.02 eV, and the defect's structures were given the same moves beforehand. The valence-band top and the gap of 10.54 eV are HSE06's by our DFT code for the crystal's own cell, whose atoms were relaxed likewise, but on a k-mesh and with its symmetry kept. That widened the gap by 0.03 eV.", "At each structure's end our DFT code searched for a lower electronic state, with the net spin free. The atoms were held in that search, so it can miss a state that is lower only once they have moved. At a charge of −3 it found a state 2.26 eV lower, with a net moment of 4.0 μB, which isn't counted, since a carrier is in a band or a wide orbital there, which gains too much by exchange with itself in so small a cell.", "At a charge of +3 the defect was also relaxed from the structure and spin that it has in DD-RSH-CAM, which gave the state that counts, whose gain on relaxing is from there.", "As the Fermi level rises through the gap, the defect's charge goes from +1 to 0, then −1. (+1/0) lies 2.17 eV above the valence-band top and 8.37 eV below the conduction-band bottom. (0/−1) lies 7.90 eV above the valence-band top and 2.64 eV below the conduction-band bottom.", "Counting from the valence-band top, the study from r²SCAN's energies, in HSE06's gap of 10.52 eV on r²SCAN's structure, has (+2/+1) at 0.56 eV; (+1/0) at 2.64 eV; (0/−1) at 8.38 eV.", "At a charge of +1, with two unpaired electrons and 91% of the atoms' spin on one Cr, it has 6 F at 1.80 Å, where Al had 6 F at 1.80 Å. At a charge of 0, with three unpaired electrons and 91% of the atoms' spin on one Cr, it has 6 F at 1.88 Å, where Al had 6 F at 1.80 Å. At a charge of −1, with four unpaired electrons and 91% of the atoms' spin on one Cr, it has 6 F at 1.97 to 2.11 Å, where Al had 6 F at 1.80 Å.", "The defect's own relaxation in HSE06 gained 0.17 eV at +3, 0.06 eV at +2, 0.01 eV at +1, 0.01 eV at 0, 0.01 eV at −1, 0.09 eV at −2 and 0.03 eV at −3.", "At a charge of −1 the defect can capture a hole from the valence-band top, which frees 7.90 eV. The atoms then move, by 2.4 amu^½ Å in mass-weighted distance, and give 2.05 eV to phonons, so the emission peaks at 5.86 eV. Of that relaxation, 0.69 eV is the correction for the cell's size, mostly for the ions' polarisation beyond it. The motion and its forces are only those within the cell. By the forces that set off that motion, the phonons' mean energy is 70 meV, and so the Huang–Rhys factor is 29. That makes the band 0.89 eV wide at half its height in the cold, and 0.96 eV at 300 K. The two states' parabolas cross 4.2 eV up, which is the classical barrier to capture without light. Any error in HSE06's gap passes into these energies. Stiff modes rule the phonons' mean energy, so the Huang–Rhys factor is a lower bound. This isn't the light of a transition within Cr's own d or f shells, which wasn't calculated. This hybrid's light, as it's calculated here, wasn't checked against measurement.", "At a charge of +1, −1 and −3 at least one starting structure didn't settle, or moved atoms too far out for this cell, and is left out. Where Cr has a partly filled d or f shell, its levels are less sure, since its starting structures and spins come from semilocal functionals, and a hybrid too can misplace such a shell.", "HSE06 often makes so wide a gap too narrow, by a few tenths of an eV or, in the widest, by over 2 eV, so levels may lie further from one edge or both than is given, and one just inside the true gap may be missed."], "on DD-RSH-CAM": ["Our DFT code then relaxed the perfect cell and nine of the defect's structures in DD-RSH-CAM, on the same lattice. The perfect cell's atoms moved by up to 0.14 Å, which gained 0.98 eV, and the defect's structures were given the same moves beforehand. The valence-band top and the gap of 15.53 eV are DD-RSH-CAM's by our DFT code for the crystal's own cell, whose atoms were relaxed likewise, but on a k-mesh and with its symmetry kept. That widened the gap by 0.12 eV. DD-RSH-CAM's share of exact exchange falls from 100% at short range to 51% at long range, which is the inverse of the crystal's electronic permittivity, and is half way between at 0.3 Å.", "At a charge of +3 the last holes include some on the host's atoms, up to 4.7 Å from the guest. Their level of 1.38 eV is hardly deeper, if at all, than that of a hole in the perfect crystal, which we estimate at 2.98 eV. So that charge isn't counted. Whether a charge more positive than +1 is stable isn't known.", "At each structure's end our DFT code searched for a lower electronic state, with the net spin free. The atoms were held in that search, so it can miss a state that is lower only once they have moved. For the states that count it found none more than 0.03 eV lower.", "As the Fermi level rises through the gap, the defect's charge seems to go from +3 to +1, then 0, then −1. (+3/+1) isn't settled, and came out 1.38 eV above the valence-band top and 14.15 eV below the conduction-band bottom. It takes more than one electron at once (negative U), and there the charge +2 lies 0.73 eV higher. (+1/0) lies 3.92 eV above the valence-band top and 11.60 eV below the conduction-band bottom. (0/−1) lies 11.07 eV above the valence-band top and 4.45 eV below the conduction-band bottom.", "Counting from the valence-band top, the study from r²SCAN's energies, in HSE06's gap of 10.5 eV, has (+2/+1) at 0.56 eV; (+1/0) at 2.64 eV; (0/−1) at 8.38 eV. That puts (+2/+1) 9.96 eV, (+1/0) 7.87 eV and (0/−1) 2.14 eV below HSE06's conduction-band bottom.", "At a charge of +3, with two unpaired electrons and 90% of the atoms' spin on one Cr and one F, it has 6 F at 1.67 to 1.74 Å, where Al had 6 F at 1.77 Å. At a charge of +1, with two unpaired electrons and 92% of the atoms' spin on one Cr, it has 6 F at 1.78 Å, where Al had 6 F at 1.77 Å. At a charge of 0, with three unpaired electrons and 92% of the atoms' spin on one Cr, it has 6 F at 1.86 Å, where Al had 6 F at 1.77 Å. At a charge of −1, with four unpaired electrons and 92% of the atoms' spin on one Cr, it has 6 F at 1.96 to 2.08 Å, where Al had 6 F at 1.77 Å.", "In DD-RSH-CAM some of the charge is in a band at a charge of −3, so that state is left out.", "The defect's own relaxation in DD-RSH-CAM gained 2.15 eV at +3, 0.16 eV at +2, 0.02 eV at +1, 0.01 eV at 0, 0.08 eV at −1 and 0.47 eV at −2.", "At a charge of −1 the defect can capture a hole from the valence-band top, which frees 11.07 eV. The atoms then move, by 2.7 amu^½ Å in mass-weighted distance, and give 2.23 eV to phonons, so the emission peaks at 8.84 eV. Of that relaxation, 0.72 eV is the correction for the cell's size, mostly for the ions' polarisation beyond it. The motion and its forces are only those within the cell. By the forces that set off that motion, the phonons' mean energy is 76 meV, and so the Huang–Rhys factor is 29. That makes the band 0.97 eV wide at half its height in the cold, and 1.02 eV at 300 K. The two states' parabolas cross 8.8 eV up, which is the classical barrier to capture without light. Any error in DD-RSH-CAM's gap passes into these energies. Stiff modes rule the phonons' mean energy, so the Huang–Rhys factor is a lower bound. This isn't the light of a transition within Cr's own d or f shells, which wasn't calculated. This hybrid's light, as it's calculated here, wasn't checked against measurement.", "At a charge of +1, −1 and −3 at least one starting structure didn't settle, or moved atoms too far out for this cell, and is left out. Where Cr has a partly filled d or f shell, its levels are less sure, since its starting structures and spins come from semilocal functionals, and a hybrid too can misplace such a shell.", "In our tests on seven alkali halides, DD-RSH-CAM's gap was within 0.45 eV of the measured one in five, and 0.8 and 1.3 eV too wide in the two fluorides. So this gap may be too wide, and levels may lie nearer one edge or both than is given.", "The search can miss holes that are trapped on separate anions, and the hybrid was given a further start for them only where its notes say so, on one choice of atoms. So a state with several holes may lie lower than any here, by some tenths of an eV or more, which would move or add levels on the valence band's side."]}, "run_times": ["HSE06 single point, with a search for lower states, in our DFT code, 2 runs (64 atoms): 109 to 230 s each on 8 vCPUs (AMD EPYC).", "HSE06 relaxation, with a search for lower states, in our DFT code, 12 runs (64 atoms): 71 to 2,155 s each on 8 vCPUs (AMD EPYC, Intel Xeon).", "HSE06 band edges of the host in our DFT code (8 atoms): 6 s on 16 vCPUs (AMD EPYC).", "HSE06 relaxation of the host's own cell in our DFT code (8 atoms): 19 s on 8 vCPUs (AMD EPYC).", "HSE06 band edges of the host in our DFT code (8 atoms): 10 s on 8 vCPUs (AMD EPYC).", "DD-RSH-CAM single point, with a search for lower states, in our DFT code, 2 runs (64 atoms): 190 to 413 s each on 8 vCPUs (AMD EPYC, Intel Xeon).", "DD-RSH-CAM relaxation, with a search for lower states, in our DFT code, 11 runs (64 atoms): 182 to 7,275 s each on 8 vCPUs (AMD EPYC, Intel Xeon).", "DD-RSH-CAM band edges of the host in our DFT code (8 atoms): 11 s on 16 vCPUs (AMD EPYC).", "DD-RSH-CAM relaxation of the host's own cell in our DFT code (8 atoms): 32 s on 8 vCPUs (AMD EPYC).", "DD-RSH-CAM band edges of the host in our DFT code (8 atoms): 18 s on 8 vCPUs (AMD EPYC).", "HSE06 single point of a reference in our DFT code, 2 runs (1 to 2 atoms): 11 to 29 s each on 8 vCPUs (AMD EPYC).", "r²SCAN single point, with a search for lower states, in our DFT code, 5 runs (64 atoms): 21 to 225 s each on 8 vCPUs (AMD EPYC, Intel Xeon).", "r²SCAN single point of a reference in our DFT code, 2 runs (1 to 2 atoms): 3 to 15 s each on 8 vCPUs (AMD EPYC, Intel Xeon)."]}